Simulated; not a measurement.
{"formula": "WCr5Ir6", "space_group": "P2/m", "property": "electric field gradients and quadrupole couplings", "method": {"name": "r²SCAN", "program": "dft", "known_error": "These runs use the DFT code's usual PAW data, as the ground state did."}, "notes": ["The gradients are for atoms at rest. Vzz is the tensor's principal value of largest size. A coupling is the size of eQVzz/h, for the isotope's tabulated quadrupole moment Q (Stone, IAEA, INDC(NDS)-0833, 2021). A site's number counts its element's sites in the structure's order.", "Spin–orbit coupling is left out, which can move the gradients at and beside W and Ir. In our tests it moved some heavy elements' by next to nothing, and Bi's in Bi₂Se₃ by over half.", "We haven't compared a gradient at W with measurement, so the known error doesn't cover it.", "The gradients are those of the magnetic state, whose order, uneven filling of the orbitals or slight distortion can give a site a gradient or an asymmetry that the structure's symmetry forbids. Where it makes a site's atoms differ, the largest is given. An NQR line leaves out the hyperfine field of that order, which would split it.", "The remaining notes are on the crystal's structure and ground state.", "r²SCAN puts the magnetic metals Cr, Fe and Co too low in energy beside many of their compounds, so one that has been made can seem unstable, most of all where that element is among its competing phases.", "r²SCAN can give a metal moments that are too large, or that the real one lacks, and can choose the wrong order.", "r²SCAN's large moments on Cr made several metals' volumes over 5% too large in our tests."], "caution": "Some of these results are doubtful; see the notes after them.", "structure": {"cell": {"a": 4.602, "b": 5.491, "c": 6.611, "beta": 92.68}, "sites": [["W", "1a", 0, 0, 0], ["Cr", "1b", 0, 0.5, 0], ["Cr", "2m", 0.3468, 0, 0.66], ["Cr", "2n", 0.3409, 0.5, 0.667], ["Ir", "2j", 0.5, 0.2513, 0], ["Ir", "4o", 0.1566, 0.251, 0.3316]], "relaxed_in": "r²SCAN", "starting_structure": "a calculated one from the Alexandria database"}, "values": {"sites": {"W": {"Vzz_1e21_V_per_m2": 6.76, "asymmetry": 0.62}, "Cr1": {"Vzz_1e21_V_per_m2": 0.69, "asymmetry": 0.97, "isotope": "53Cr", "quadrupole_coupling_size_MHz": 2.51, "highest_NQR_line_MHz": 1.44}, "Cr2": {"Vzz_1e21_V_per_m2": -0.65, "asymmetry": 0.24, "isotope": "53Cr", "quadrupole_coupling_size_MHz": 2.35, "highest_NQR_line_MHz": 1.18}, "Cr3": {"Vzz_1e21_V_per_m2": -0.58, "asymmetry": 0.85, "isotope": "53Cr", "quadrupole_coupling_size_MHz": 2.09, "highest_NQR_line_MHz": 1.16}, "Ir1": {"Vzz_1e21_V_per_m2": 7.05, "asymmetry": 0.23, "Vzz_axis": "at 37° to its shortest bond (to Cr)", "isotope": "191Ir", "quadrupole_coupling_size_MHz": 139, "highest_NQR_line_MHz": 70.2}, "Ir2": {"Vzz_1e21_V_per_m2": 7.28, "asymmetry": 0.42, "Vzz_axis": "at 49° to its shortest bond (to Cr)", "isotope": "191Ir", "quadrupole_coupling_size_MHz": 144, "highest_NQR_line_MHz": 73.9}}}, "ground_state": {"method": "r²SCAN", "program": "dft", "energy_above_hull_meV_per_atom": 1, "magnetic_order": "antiferromagnetic"}, "notes_on_the_results": {"notes": ["By Löwdin's projections in the DFT code, Ir1's d orbitals hold 7.93 electrons, and dxy + dx²−y² − (dxz + dyz)/2 − dz² is −0.07, with z along the axis of Vzz; Ir2's d orbitals hold 7.94 electrons, and dxy + dx²−y² − (dxz + dyz)/2 − dz² is −0.07, with z along the axis of Vzz. These counts move charge from anions to cations, so they compare only between sites with like neighbours, and to about 0.03 electron. A positive imbalance makes Vzz more positive, but uneven p orbitals, which aren't counted, often outweigh it.", "The gradient at Ir1 and Ir2 is less sure than the known error says.", "At W, Cr1, Cr2 and Cr3, a coarser mesh of k-points may change the gradient by up to a quarter, or by 0.04 × 10²¹ V/m² where it is small.", "Where the asymmetry is near 1, Vzz's sign and axis say little."]}, "run_times": {"this_property": ["r²SCAN single point with electric field gradients (24 atoms, 560 k-points, spin-polarised): 8.1 min on 16 vCPUs (Intel Xeon).", "r²SCAN single point with electric field gradients on a coarser k-mesh as a check (24 atoms, 280 k-points, spin-polarised): 3.7 min on 16 vCPUs (Intel Xeon).", "r²SCAN single point (24 atoms, 280 k-points, spin-polarised): 2.4 min on 16 vCPUs (Intel Xeon).", "Together these used 3.8 vCPU-hours."]}}